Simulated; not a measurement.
{"formula": "Ti3Mo2Ga", "space_group": "P4/mmm", "property": "relaxed structure and formation energy", "method": {"name": "r²SCAN", "program": "dft", "known_error": "On alloys and other crystals with few anions or none in our tests, it missed measured formation enthalpies by 0.05 eV per atom and volumes by 1.5% on average. Its competing phases and elements may have used any of our builds. Put on one zero, their energies agreed within 0.13 meV per atom in nine of ten, but about one magnetic run in fifty ended in another state."}, "notes": ["A learned potential took the relaxation's first steps, and DFT finished it. No distortion of lower symmetry was looked for, except any that an order of spins or orbitals brings, so the crystal may be unstable against one.", "The hull is built from a list of measured and predicted phases of these elements, in the same method. Most of those were relaxed by a learned potential and then loosely by DFT, which in a few left the potential's cell as it was.", "In our tests the cohesive energies of 22 transition metals missed by 0.4 eV per atom on average, and a compound carries its elements' errors in proportion.", "The states at the Fermi level are averaged over about 0.1 eV.", "A label such as Ti1 counts that element's sites, in the structure's order.", "The formation energy is relative to ω-Ti (lower in r²SCAN than its usual form), bcc Mo and α-Ga.", "Our list of phases has no other structure of this formula, so none was compared."], "values": {"formation_energy_eV_per_atom": -0.271, "energy_above_hull_meV_per_atom": 52, "cohesive_energy_eV_per_atom": 4.96, "band_gap_eV": 0.0, "states_at_fermi_level_per_eV_per_atom": 0.91, "unenhanced_sommerfeld_coefficient_mJ_per_K2_per_mol_of_atoms": 2.15, "density_g_per_cm3": 7.1, "volume_Å3_per_atom": 15.8, "magnetic_order": "none", "dimensions_of_bonding": 3, "is_polar": false, "nearest_neighbours_Å": {"Ti–Mo": 2.67, "Ti–Ga": 2.78}, "neighbours": {"Ti1": "8 Mo at 2.78 Å and 6 Ti (2 at 2.98 and 4 at 3.22 Å)", "Ti2": "4 Mo at 2.67 Å, 4 Ga at 2.78 Å and 6 Ti (1 at 2.98, 1 at 3.17 and 4 at 3.22 Å)", "Mo": "8 Ti (4 at 2.67 and 4 at 2.78 Å), 1 Ga at 2.98 Å and 5 Mo (1 at 3.17 and 4 at 3.22 Å)", "Ga": "8 Ti at 2.78 Å, 2 Mo at 2.98 Å and 4 Ga at 3.22 Å"}, "lowest_mixture_of_other_formulas": [{"formula": "Ti2MoGa", "space_group": "Cmcm", "share_of_atoms": 0.667, "formation_energy_eV_per_atom": -0.426, "structure_is_from": "our own calculations"}, {"formula": "Ti3Mo2", "space_group": "R-3m", "share_of_atoms": 0.208, "formation_energy_eV_per_atom": -0.101, "structure_is_by_analogy": true}, {"formula": "TiMo2", "space_group": "I4/mmm", "share_of_atoms": 0.125, "formation_energy_eV_per_atom": -0.147, "structure_is_from": "OQMD"}], "energy_above_that_mixture_meV_per_atom": 52}, "structure": {"cell": {"a": 3.224, "c": 9.124}, "sites": [["Ti", "1a", 0, 0, 0], ["Ti", "2g", 0, 0, 0.3261], ["Mo", "2h", 0.5, 0.5, 0.1738], ["Ga", "1d", 0.5, 0.5, 0.5]], "relaxed_in": "r²SCAN", "before_relaxation": {"source": "a calculated one from the Alexandria database", "space_group": "P4/mmm", "cell": {"a": 3.24, "c": 9.149}, "sites": [["Ti", "1a", 0, 0, 0], ["Ti", "2g", 0, 0, 0.3255], ["Mo", "2h", 0.5, 0.5, 0.173], ["Ga", "1d", 0.5, 0.5, 0.5]]}}, "notes_on_the_results": {"notes": ["No lower state came from starting with parallel or opposed spins."]}, "run_times": {"relaxation_and_ground_state": ["The learned potential PET-MAD, first guess at the structure, which DFT may not use (6 atoms): 12 s on 4 vCPUs (AMD EPYC).", "r²SCAN single point, 19 runs: from 6 s (6 atoms, 324 k-points, light settings) to 28 s (12 atoms, 192 k-points, spin-polarised, light settings) on 4 vCPUs (Intel Xeon), summing to 4.2 min.", "r²SCAN relaxation (6 atoms, 384 k-points, 5 steps): 15 s on 4 vCPUs (Intel Xeon).", "r²SCAN single point with band energies (6 atoms, 432 k-points, bands at 211 k-points): 19 s on 4 vCPUs (Intel Xeon).", "Together these used 20 vCPU-minutes."]}}